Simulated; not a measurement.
{"formula": "HgCd2Se2S", "space_group": "Cmc2_1", "property": "band gap", "method": {"name": "HSE06, without phonons or spin–orbit coupling, but for the values that name the coupling", "program": "dft", "known_error": "In our tests on 150 semiconductors to which it gave 1 to 4 eV, HSE06 missed the measured gap by 0.3 eV on average, and was up to about 1 eV too narrow in ionic ones."}, "notes": ["The change that spin–orbit coupling makes to the gap is from HSE06 made self-consistent with it.", "In our tests on 16 gaps under 4 eV, HSE06 with the coupling was 0.2 eV narrower than measured on average, and it can be 1 eV narrower in an ionic crystal."], "values": {"band_gap_eV": 1.2, "gap_type": "direct", "valence_top_at": "Γ", "conduction_bottom_at": "Γ", "least_direct_gap_eV": 1.2, "band_gap_with_spin_orbit_eV": 1.11, "least_direct_gap_with_spin_orbit_eV": 1.11}, "structure": {"cell": {"a": 12.792, "b": 7.381, "c": 6.971}, "sites": [["Hg", "4a", 0, 0.1589, 0], ["Cd", "8b", 0.162, 0.328, 0.4823], ["Se", "8b", 0.166, 0.3331, 0.8616], ["S", "4a", 0, 0.1644, 0.3664]], "relaxed_in": "r²SCAN+rVV10", "starting_structure": "a calculated one from the Alexandria database"}, "ground_state": {"method": "r²SCAN+rVV10", "program": "dft", "energy_above_hull_meV_per_atom": 29, "band_gap_eV": 0.66, "band_gap_with_spin_orbit_eV": 0.59, "magnetic_order": "none"}, "run_times": {"this_property": ["HSE06 single point, 2 runs (12 atoms): 28 s (60 k-points) and 44 s (3×3×3 k-mesh) on 16 vCPUs.", "HSE06+SOC single point (12 atoms, 3×3×3 k-mesh): 3.7 min on 16 vCPUs (AMD EPYC).", "Together these used 79 vCPU-minutes."]}}